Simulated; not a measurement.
{"formula": "Rb2HfW3O12", "space_group": "R-3m", "property": "effective masses", "method": {"name": "r²SCAN without spin–orbit coupling or phonons, as the bare bands' conductivity masses, averaged over each edge's carriers at 300 K", "program": "The DFT code and BoltzTraP2 26.3.1", "known_error": "In our tests against HSE06 with spin–orbit coupling, r²SCAN's mean masses were 8% off for the electrons of 12 semiconductors and 13% off for the holes of nine, which were mostly too light."}, "notes": ["A carrier's mass is the harmonic mean over directions.", "The distance to the next band is the least at one k-point, among the states within 0.1 eV of the edge.", "Spin–orbit coupling on its heavy atoms can change the masses markedly.", "Values are capped at 50 mₑ. A heavier mass is only rough, and the interpolation's noise can make it far too light.", "Coordinates of k are in the reciprocal axes of the conventional cell.", "The remaining notes are on the crystal's structure and ground state.", "The gap in r²SCAN is typically 20 to 30% too narrow, by our tests.", "With spin–orbit coupling a gap in r²SCAN is usually too narrow, so it needn't be nearer the real one than the gap without."], "structure": {"cell": {"a": 7.307, "c": 18.199}, "sites": [["Rb", "6c", 0, 0, 0.3686], ["Hf", "3a", 0, 0, 0], ["W", "9d", 0.5, 0, 0.5], ["O", "18h", 0.123, 0.877, 0.1841], ["O", "18h", 0.1324, 0.8676, 0.9337]], "relaxed_in": "r²SCAN", "starting_structure": "a calculated one from the Alexandria database"}, "values": {"electron_mass_mₑ": 1.5, "electron_masses_by_direction_mₑ": {"in the ab plane": 1.0, "along c": "over 50"}, "electron_density_of_states_mass_mₑ": 6.5, "effective_density_of_conduction_states_at_300_K_per_cm3": 4.2e+20, "conduction_bottom_at": "Γ", "distance_to_the_next_conduction_band_eV": 0.0, "hole_mass_mₑ": 2.5, "hole_masses_by_direction_mₑ": {"in the ab plane": 3.8, "along c": 1.5}, "hole_density_of_states_mass_mₑ": 8.2, "effective_density_of_valence_states_at_300_K_per_cm3": 5.9e+20, "valence_top_at": "zone-boundary point k = (0, 0.5, 1)", "distance_to_the_next_valence_band_eV": 0.0}, "ground_state": {"method": "r²SCAN", "program": "dft", "energy_above_hull_meV_per_atom": 13, "magnetic_order": "none"}, "notes_on_the_results": {"notes": ["Electrons, whose edge lies at Γ: 1.02 mₑ in the ab plane and 99 along c, with a harmonic mean of 1.52. Their density-of-states mass, with all bands and valleys, is 6.51 mₑ. Two bands meet at the edge, to within 5 meV."]}, "run_times": {"this_property": ["r²SCAN single point with band energies, 2 runs (18 atoms, 50 k-points): 7 s (bands at 1 k-point) and 10 s (bands at 32 k-points) on 4 vCPUs (AMD EPYC).", "r²SCAN single point with band energies, 5 runs (18 atoms, 50 k-points): from 7 s (bands at 48 k-points) to 29 s (bands at 320 k-points) on 16 vCPUs (Intel Xeon), summing to 1.7 min.", "BoltzTraP2, band interpolation and Boltzmann transport (18 atoms, 8 bands, 488 irreducible k-points): 13 s on 4 vCPUs (AMD EPYC).", "Together these used 29 vCPU-minutes."]}}